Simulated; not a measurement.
{"formula": "Cr5P3", "space_group": "I4/mcm", "property": "magnetic moments under pressure", "method": {"name": "r²SCAN, from cells of slightly less and more volume with the shape and atoms relaxed, at 0 K", "program": "dft", "known_error": "In our tests of r²SCAN on three strongly magnetic metals, the net moment's fall with pressure was within 12% of the measured one in two of them, but three times too small in YFe₂, and in 29 crystals whose d ln m/d ln V was 1 or more, another meta-GGA found no magnetic order in half, and typically differed by a factor of two in the rest."}, "notes": ["r²SCAN can give V, Cr or Mn moments that are too large, or that the real metal lacks, and may then make it far too soft. In one test, on ten metals in which a third or more of the atoms were of those elements and had at least 1 μB, three bulk moduli were 24 to 43% below the measured ones, and the rest within 18%.", "The remaining notes are on the crystal's structure and ground state.", "r²SCAN puts the magnetic metals Cr, Fe and Co too low in energy beside many of their compounds, so one that has been made can seem unstable, most of all where that element is among its competing phases.", "r²SCAN can give a metal moments that are too large, or that the real one lacks, and can choose the wrong order."], "caution": "Some of these results are doubtful; see the notes after them.", "structure": {"cell": {"a": 8.897, "c": 4.87}, "sites": [["Cr", "4b", 0, 0.5, 0.25], ["Cr", "16k", 0.0771, 0.2186, 0], ["P", "4a", 0, 0, 0.25], ["P", "8h", 0.1605, 0.6605, 0]], "relaxed_in": "r²SCAN", "starting_structure": "a calculated one from the Alexandria database"}, "values": {"log_moment_slope_with_log_volume": 3.22, "hydrostatic_bulk_modulus_GPa": 82.1}, "ground_state": {"method": "r²SCAN", "program": "dft", "energy_above_hull_meV_per_atom": 103, "magnetic_order": "antiferromagnetic"}, "notes_on_the_results": {"notes": ["With 2% less and more volume (steps of 0.02 in ln V), and the shape and atoms relaxed, in the same magnetic order, the pressure changes by +1.79 and −1.49 GPa, which is a bulk modulus of 82.1 GPa. Each 1% of volume changes a by 0.24% and c by 0.53%.", "The integral of the spin density's size, which is 1.37 μB per atom, changes by −6.51% when squeezed and by +6.39% when stretched, so d ln m/d ln V is 3.22.", "Its elastic constants didn't settle whether the structure is mechanically stable, and these results are for it with its symmetry kept.", "The remaining notes are on the crystal's structure and ground state.", "In its magnetic order, a distortion shifts atoms by up to 0.04 Å, which is averaged out in the structure that is given."]}, "run_times": {"this_property": ["r²SCAN relaxation in a fixed cell, 5 runs (16 atoms, 500 k-points, spin-polarised): from 33 s (1 step) to 94 s (4 steps) on 16 vCPUs (AMD EPYC), summing to 5.7 min."]}}